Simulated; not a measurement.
{"formula": "Pd2HfGe", "space_group": "Cmcm", "property": "plasma frequency and Fermi velocity", "method": {"name": "r²SCAN", "program": "The DFT code and BoltzTraP2 26.3.1", "known_error": "In our tests on 28 metals, its plasma frequencies missed the measured ones by 13% in the median and were mostly too high, most of all in the magnets Fe and FeSn, at 1.7 and 2.6 times the measured."}, "notes": ["BoltzTraP2 interpolated the bands from 1820 irreducible k-points. The sums over the Fermi surface are at 300 K, without spin–orbit coupling. The plasma frequency is Drude's, unscreened. All electrons are taken to have one mean free path λ, which isn't calculated. Correlations that make electrons heavier are left out."], "values": {"plasma_frequency_eV": 4.23, "rms_fermi_velocity_1e5_m_per_s": 4.52, "resistivity_times_mean_free_path_1e-16_ohm_m2": 13.2, "lowest_plasma_frequency_eV": 3.24, "highest_plasma_frequency_eV": 5.24, "resistivity_times_mean_free_path_along_best_axis_1e-16_ohm_m2": 9.09, "resistivity_times_mean_free_path_along_worst_axis_1e-16_ohm_m2": 18.5}, "structure": {"cell": {"a": 3.743, "b": 9.94, "c": 7.081}, "sites": [["Pd", "8f", 0, 0.132, 0.0524], ["Hf", "4c", 0, 0.4501, 0.25], ["Ge", "4c", 0, 0.7345, 0.25]], "relaxed_in": "r²SCAN", "starting_structure": "a calculated one from the Alexandria database"}, "ground_state": {"method": "r²SCAN", "program": "dft", "energy_above_hull_meV_per_atom": 97, "magnetic_order": "none"}, "notes_on_the_results": {"notes": ["The plasma frequency is 5.24 eV along a, 3.95 along c and 3.24 along b, with a root mean square of 4.23. On their own k-mesh, these sums have 0.55 states per eV and atom at the Fermi level.", "The resistivity times λ is 9.09 × 10⁻¹⁶ Ω m² along a, 15.6 along c and 18.5 along b, with a harmonic mean of 13.2."]}, "run_times": {"this_property": ["r²SCAN single point with band energies (8 atoms, 384 k-points, bands at 120 k-points): 22 s on 4 vCPUs (AMD EPYC).", "r²SCAN single point with band energies, 7 runs (8 atoms, 384 k-points): from 12 s (bands at 320 k-points) to 18 s (bands at 910 k-points) on 16 vCPUs (AMD EPYC), summing to 1.7 min.", "BoltzTraP2, band interpolation and Boltzmann transport, 4 runs (8 atoms, 5 bands): from 3 s (120 irreducible k-points) to 15 s (1,820 irreducible k-points) on 4 vCPUs (AMD EPYC), summing to 27 s.", "Together these used 31 vCPU-minutes."]}}